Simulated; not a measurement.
{"formula": "Ag2Sb3Te3Se2", "space_group": "I4/mmm", "property": "relaxed structure and formation energy", "method": {"name": "r²SCAN+rVV10", "program": "dft"}, "notes": ["A learned potential took the relaxation's first steps, and DFT finished it. No distortion of lower symmetry was looked for, except any that an order of spins or orbitals brings, so the crystal may be unstable against one.", "The values with spin–orbit coupling rest on a further run, with no atom moved. All the others leave it out.", "The hull is built from a list of measured and predicted phases of these elements, in the same method. Most of those were relaxed by a learned potential and then loosely by DFT, which in a few left the potential's cell as it was.", "In our tests the cohesive energies of 22 transition metals missed by 0.4 eV per atom on average, and a compound carries its elements' errors in proportion.", "The states at the Fermi level are averaged over about 0.1 eV.", "A label such as Sb1 counts that element's sites, in the structure's order.", "Our list of phases has no other structure of this formula, so none was compared."], "structure": {"cell": {"a": 4.392, "c": 29.885}, "sites": [["Ag", "4d", 0, 0.5, 0.25], ["Sb", "2a", 0, 0, 0], ["Sb", "4e", 0, 0, 0.3885], ["Te", "2b", 0, 0, 0.5], ["Te", "4e", 0, 0, 0.105], ["Se", "4e", 0, 0, 0.3015]], "relaxed_in": "r²SCAN+rVV10", "before_relaxation": {"source": "a calculated one from the Alexandria database", "space_group": "I4/mmm", "cell": {"a": 4.445, "c": 30.409}, "sites": [["Ag", "4d", 0, 0.5, 0.25], ["Sb", "2a", 0, 0, 0], ["Sb", "4e", 0, 0, 0.3884], ["Te", "2b", 0, 0, 0.5], ["Te", "4e", 0, 0, 0.1035], ["Se", "4e", 0, 0, 0.3013]]}}, "values": {"formation_energy_eV_per_atom": -0.076, "energy_above_hull_meV_per_atom": 93, "cohesive_energy_eV_per_atom": 2.84, "band_gap_eV": 0.0, "states_at_fermi_level_per_eV_per_atom": 0.3, "unenhanced_sommerfeld_coefficient_mJ_per_K2_per_mol_of_atoms": 0.72, "density_g_per_cm3": 6.46, "volume_Å3_per_atom": 28.83, "magnetic_order": "none", "formation_energy_with_spin_orbit_eV_per_atom": -0.072, "band_gap_with_spin_orbit_eV": 0.0, "states_at_fermi_level_with_spin_orbit_per_eV_per_atom": 0.31, "dimensions_of_bonding": 3, "is_polar": false, "nearest_neighbours_Å": {"Sb–Se": 2.6, "Ag–Se": 2.68, "Sb–Te": 3.11}, "neighbours": {"Ag": "4 Se at 2.68 Å and 4 Ag at 3.11 Å [AgSe₄ tetrahedron]", "Sb1": "6 Te (4 at 3.11 and 2 at 3.14 Å) [SbTe₆ octahedron]", "Sb2": "1 Se at 2.60 Å and 5 Te (4 at 3.11 and 1 at 3.33 Å) [SbSeTe₅ octahedron, uneven bonds, angles 86 to 94°]", "Te1": "6 Sb (4 at 3.11 and 2 at 3.33 Å)", "Te2": "5 Sb (4 at 3.11 and 1 at 3.14 Å)", "Se": "1 Sb at 2.60 Å and 4 Ag at 2.68 Å"}, "lowest_mixture_of_other_formulas": [{"formula": "Sb2Te2Se", "space_group": "R-3m", "share_of_atoms": 0.5, "formation_energy_eV_per_atom": -0.194, "structure_is_from": "the Materials Project"}, {"formula": "Ag2Te", "space_group": "P2_1/c", "share_of_atoms": 0.3, "formation_energy_eV_per_atom": -0.081, "structure_is_from": "the Materials Project"}, {"formula": "Sb2Se3", "space_group": "Pnma", "share_of_atoms": 0.167, "formation_energy_eV_per_atom": -0.289, "structure_is_from": "the Materials Project"}, {"formula": "Sb", "share_of_atoms": 0.033}], "energy_above_that_mixture_meV_per_atom": 93}, "notes_on_the_results": {"notes": ["Through its 4 Se, Ag shares edges with 4 Ag, and corners with 4 Ag (Ag–Se–Ag 110°) and 4 Sb. Through its 6 Te, Sb1 shares edges with 12 Sb, and corners with 4 Sb (Sb–Te–Sb 180°). Through its 5 Te and 1 Se, Sb2 shares edges with 8 Sb, and corners with 4 Ag and 5 Sb (Sb–Te–Sb 173 to 180°).", "The formation energy is relative to fcc Ag, rhombohedral Sb, trigonal Te and trigonal Se.", "No lower state came from starting with parallel spins. The first, coarse run had moments, which died in the relaxation."], "on_the_method": {"known_error": "On compounds with a large volume per atom in our tests, it missed measured formation enthalpies by 0.06 eV per atom and volumes by 1.7% on average. Its competing phases and elements may have used any of our builds. Put on one zero, their energies agreed within 0.13 meV per atom in nine of ten, but about one magnetic run in fifty ended in another state."}}, "run_times": {"relaxation_and_ground_state": ["The learned potential PET-MAD, first guess at the structure, which DFT may not use (10 atoms): 8 s on 4 vCPUs (AMD EPYC).", "r²SCAN+rVV10 single point, 5 runs (10 atoms): from 14 s (49 k-points, spin-polarised) to 27 s (324 k-points) on 4 vCPUs (Intel Xeon), summing to 96 s.", "r²SCAN+rVV10 relaxation, 3 runs (10 atoms, 5 steps): from 14 s (324 k-points) to 23 s (144 k-points, spin-polarised) on 16 vCPUs (Intel Xeon), summing to 60 s.", "r²SCAN+rVV10 single point with band energies (10 atoms, 243 k-points, bands at 91 k-points): 7 s on 16 vCPUs (AMD EPYC).", "r²SCAN+rVV10 single point with density of states (10 atoms, 81 k-points, 648-point k-mesh for the density of states): 5 s on 16 vCPUs (AMD EPYC).", "r²SCAN+rVV10+SOC single point with density of states (10 atoms, 81 k-points, 648-point k-mesh for the density of states): 13 s on 16 vCPUs (AMD EPYC).", "Together these used 30 vCPU-minutes."]}}